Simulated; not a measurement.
{"formula": "Bi3In5S12", "space_group": "C2/m", "property": "band gap under pressure", "method": {"name": "r²SCAN, from cells of slightly less and more volume with the shape and atoms relaxed, at 0 K", "program": "dft", "known_error": "In our tests of r²SCAN on nine mostly stiff crystals without moments, the gap's dE/d ln V was on average 1.0 eV from the measured one and its dE/dP 7 meV per GPa, though a soft crystal's error per GPa can be many times that."}, "notes": ["The slopes leave out spin–orbit coupling, which can change them.", "The remaining notes are on the crystal's structure and ground state.", "With spin–orbit coupling a gap in r²SCAN is usually too narrow, so it needn't be nearer the real one than the gap without."], "caution": "Some of these results are doubtful; see the notes after them.", "structure": {"cell": {"a": 33.423, "b": 3.892, "c": 14.464, "beta": 90.36}, "sites": [["Bi", "4i", 0.1344, 0, 0.4855], ["Bi", "4i", 0.3228, 0, 0.7699], ["Bi", "4i", 0.447, 0, 0.2902], ["In", "2a", 0, 0, 0], ["In", "2c", 0, 0, 0.5], ["In", "4i", 0.0698, 0, 0.22], ["In", "4i", 0.2179, 0, 0.9161], ["In", "4i", 0.3264, 0, 0.2799], ["In", "4i", 0.4022, 0, 0.0059], ["S", "4i", 0.0057, 0, 0.3187], ["S", "4i", 0.0621, 0, 0.9013], ["S", "4i", 0.1144, 0, 0.6816], ["S", "4i", 0.1251, 0, 0.1028], ["S", "4i", 0.193, 0, 0.3482], ["S", "4i", 0.2217, 0, 0.7372], ["S", "4i", 0.2277, 0, 0.0902], ["S", "4i", 0.3185, 0, 0.4591], ["S", "4i", 0.3376, 0, 0.1016], ["S", "4i", 0.397, 0, 0.6897], ["S", "4i", 0.4472, 0, 0.4729], ["S", "4i", 0.4661, 0, 0.8947]], "relaxed_in": "r²SCAN", "starting_structure": "a calculated one from the Materials Project"}, "values": {"gap_slope_with_pressure_meV_per_GPa": -7.7, "gap_slope_with_log_volume_eV": 0.34, "least_direct_gap_slope_with_log_volume_eV": null, "hydrostatic_bulk_modulus_GPa": 43.7}, "ground_state": {"method": "r²SCAN", "program": "dft", "energy_above_hull_meV_per_atom": 10, "band_gap_eV": 1.65, "band_gap_with_spin_orbit_eV": 1.53, "magnetic_order": "none"}, "notes_on_the_results": {"notes": ["With 2% less and more volume (steps of 0.02 in ln V), and the shape and atoms relaxed, the pressure changes by +0.95 and −0.80 GPa, which is a bulk modulus of 43.7 GPa. Each 1% of volume changes a by 0.55%, b by 0.21% and c by 0.24%, and the angles too.", "The r²SCAN gap changes by −7 meV when squeezed and by +7 meV when stretched, so dE/d ln V is 0.34 eV and dE/dP is −7.7 meV per GPa.", "The least direct gap changes by −18 meV when squeezed and by +9 meV when stretched. Those make no single slope. The squeezed side alone gives a dE/d ln V of 0.88 eV and the stretched side 0.45, and neither counts as a result.", "A slope of under 1 eV in the volume is within the method's error, so even its sign is unsure.", "The remaining notes are on the crystal's structure and ground state.", "The ground state's band edges weren't searched for again with spin–orbit coupling, so its gap with that may be too wide.", "Spin–orbit coupling narrows the gap in r²SCAN little, if at all. In our tests on such compounds of Pb, Bi or Po, that gap was typically 20 to 30% narrower than HSE06's, which may itself be too wide."]}, "run_times": {"this_property": ["r²SCAN relaxation in a fixed cell, 9 runs (40 atoms, 45 k-points): from 53 s (4 steps) to 1.7 min (7 steps) on 16 vCPUs (AMD EPYC), summing to 11 min.", "r²SCAN single point with band energies, 3 runs (40 atoms, 20 k-points): from 25 s to 28 s (both of those: bands at 31 k-points) on 16 vCPUs (AMD EPYC), summing to 78 s.", "Together these used 3.4 vCPU-hours."]}}